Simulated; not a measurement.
{"formula": "TiNb2O7", "space_group": "Cm", "property": "point defect", "of": {"defect": "O vacancy", "site": ["O", "2a", 0.5424, 0, 0.5525]}, "method": {"name": "HSE06 supercell at one k-point, with the atoms held where r²SCAN left them after a search in PBEsol, and corrected for its size", "program": "VASP 6.6.1, with our DFT code for the band gap and the permittivities, and pydefect 0.10.1 for the correction", "known_error": "Seven anion vacancies' levels were 0.5 eV from measured ones on average."}, "notes": ["The remaining notes are on the crystal's structure and ground state.", "The gap in r²SCAN is typically 20 to 30% too narrow, by our tests."], "caution": "Some of these results are doubtful; see the notes after them.", "values": {"host_band_gap_eV": 3.54, "stable_charges": [2, 1, 0], "further_charges_may_be_stable": true, "transition_levels": [{"charges": "+2/+1", "above_valence_band_eV": 3.54, "below_conduction_band_eV": 0.0, "kind": "shallow donor"}, {"charges": "+1/0", "above_valence_band_eV": null, "below_conduction_band_eV": null}]}, "structure": {"cell": {"a": 20.558, "b": 3.809, "c": 11.908, "beta": 120.61}, "sites": [["Ti", "2a", 0, 0, 0], ["Ti", "2a", 0.2161, 0, 0.728], ["Ti", "2a", 0.5937, 0, 0.725], ["Nb", "2a", 0.1106, 0, 0.3647], ["Nb", "2a", 0.1772, 0, 0.9891], ["Nb", "2a", 0.2931, 0, 0.3643], ["Nb", "2a", 0.3684, 0, 0.9897], ["Nb", "2a", 0.4126, 0, 0.7351], ["Nb", "2a", 0.4772, 0, 0.3646], ["O", "2a", 0.0013, 0, 0.3614], ["O", "2a", 0.0431, 0, 0.1683], ["O", "2a", 0.0839, 0, 0.9817], ["O", "2a", 0.1198, 0, 0.7646], ["O", "2a", 0.1669, 0, 0.5494], ["O", "2a", 0.193, 0, 0.3443], ["O", "2a", 0.2432, 0, 0.163], ["O", "2a", 0.2675, 0, 0.9433], ["O", "2a", 0.3165, 0, 0.7797], ["O", "2a", 0.3437, 0, 0.5578], ["O", "2a", 0.3922, 0, 0.3744], ["O", "2a", 0.4184, 0, 0.17], ["O", "2a", 0.4667, 0, 0.9569], ["O", "2a", 0.5035, 0, 0.7405], ["O", "2a", 0.5424, 0, 0.5525], ["O", "2a", 0.5832, 0, 0.3574], ["O", "2a", 0.6654, 0, 0.9398], ["O", "2a", 0.6946, 0, 0.7358], ["O", "2a", 0.7924, 0, 0.356], ["O", "2a", 0.8907, 0, 0.9834], ["O", "2a", 0.9214, 0, 0.7829]], "relaxed_in": "r²SCAN", "starting_structure": "a calculated one from the Materials Project"}, "ground_state": {"method": "r²SCAN", "program": "our DFT code", "energy_above_hull_meV_per_atom": 9, "magnetic_order": "none"}, "notes_on_the_results": {"notes": ["By its imaginary polar vibration the perfect crystal would distort at 0 K, and these numbers are for the undistorted form.", "Charges from +2 to 0 were calculated, in a supercell of 90 atoms whose images lie 11.4 Å apart. There, at one mean-value k-point, away from Γ, VASP relaxed eight defect structures with PBEsol, and then, with r²SCAN, the best at each charge that the defect held. A relaxation stops, often at its first step in the second functional, once it is predicted to gain under 4 meV more in the first or 8 meV in the second, and that gain is counted. One that runs out of steps may have up to 50 meV left. The size correction (after Kumagai and Oba) uses a static permittivity taken as 39 to over 200 by axis. In our DFT code's perturbation theory with r²SCAN a polar vibration is imaginary, at 133i cm⁻¹, so the crystal has no static permittivity of its own, and that vibration is taken as real and very soft. Of three sites it is on the one that is lowest at a charge of +2, by 0.92 and 1.71 eV in PBEsol. Its other charges were started only there, and on another site its levels may differ. Of the 21 sites that O has, only three were calculated.", "VASP then ran HSE06 on two of the defect's structures and on the perfect cell, with the atoms held. Those are the states that were stable in r²SCAN or might become so, and the hybrid hasn't tested any other charge. The valence-band top is the perfect cell's highest level, moved by r²SCAN's step from its k-point to the true top, and the gap of 3.5 eV is HSE06's by our DFT code.", "As the Fermi level rises through the gap, the defect's charge goes from +2 to +1, then 0. (+2/+1) is shallow: no deeper state of its electron was found, and a hydrogen-like model with a calculated band mass of 1.1 free-electron masses binds it by under 0.01 eV. (+1/0) isn't settled: at a charge of 0, its electron might trap itself in so polar a crystal, and no distortion that would trap it was calculated. It isn't known whether the defect can turn negative.", "Counting from the valence-band top, the study from r²SCAN's energies, in the same gap, has (+2/+1) at 3.49 eV; (+1/0) not settled. That study's energy at a charge of +1 isn't plain r²SCAN's, whose self-interaction tends to spread a carrier. The trapped electron's energy is taken from its orbital, as calculated in the same structure without that carrier.", "At a charge of +2, its nearest Ti (at first 1.77 Å away) moves about 0.3 Å outwards, and its nearest Nb (at first 1.94 Å away) moves about 0.35 Å outwards.", "At a charge of +2, HSE06 leaves a force of 0.8 eV/Å, net of any in the perfect cell, on an atom, so that state might gain up to some tenths of an eV by relaxing.", "A shallow level's depth isn't the hybrid's own, since the model takes its mass and permittivity from the study in r²SCAN. In such a compound of Nb and Ti, HSE06's gap may be too wide as well as too narrow, and the levels' depths err with it.", "Another form of this crystal is 4 meV per atom lower, so this one may be unstable to a distortion that this supercell can't hold."]}, "run_times": {"this_property": ["Our DFT code, r²SCAN single point (30 atoms, 24 k-points): 22 s on 4 vCPUs (AMD EPYC).", "Our DFT code, HSE06 single point with band energies (30 atoms, 24 k-points, bands at 4 k-points): 5.1 min on 16 vCPUs (AMD EPYC).", "Our DFT code, r²SCAN single point with band energies (30 atoms, 48 k-points, bands at 4 k-points): 14 s on 16 vCPUs (AMD EPYC).", "Our DFT code, r²SCAN DFPT Γ-point phonons, permittivity and Born charges with their ground state (30 atoms, 40 k-points, further k-points of its own for the field's response): 2.7 min on 16 vCPUs (AMD EPYC).", "pydefect, finite-size charge corrections, 12 runs: 2 to 6 s each on 4 vCPUs, summing to 36 s.", "Its runs, timed or not, include those on the perfect crystal, and the semilocal search for the defect's structures."]}}